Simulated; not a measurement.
{"formula": "PrMn2Ge2", "space_group": "I4/mmm", "property": "plasma frequency and Fermi velocity", "method": {"name": "r²SCAN", "program": "Our DFT code and BoltzTraP2 26.3.1", "known_error": "In our tests on 28 metals, its plasma frequencies missed the measured ones by 13% in the median and were mostly too high, most of all in the magnets Fe and FeSn, at 1.7 and 2.6 times the measured."}, "notes": ["BoltzTraP2 interpolated the bands from 952 irreducible k-points. The sums over the Fermi surface are at 300 K, without spin–orbit coupling. The plasma frequency is Drude's, unscreened. All electrons are taken to have one mean free path λ, which isn't calculated. Correlations that make electrons heavier are left out.", "These are the figures of the magnetic order that is given, and can change much with that order.", "The remaining notes are on the crystal's structure and ground state.", "Pr is calculated as trivalent, with its 4f electrons held in the core, so their moment and levels are left out. Its PAW file is pslibrary's, regenerated with an added f projector that was set by agreement with VASP.", "r²SCAN can give a metal moments that are too large, or that the real one lacks, and can choose the wrong order.", "r²SCAN's large moments on Mn made several metals' volumes over 5% too large in our tests."], "caution": "The crystal's structure or ground state is in some doubt; see the notes after the results.", "values": {"plasma_frequency_eV": 1.67, "rms_fermi_velocity_1e5_m_per_s": 1.98, "resistivity_times_mean_free_path_1e-16_ohm_m2": 40.4, "lowest_plasma_frequency_eV": 1.57, "highest_plasma_frequency_eV": 1.84, "resistivity_times_mean_free_path_along_best_axis_1e-16_ohm_m2": 37.6, "resistivity_times_mean_free_path_along_worst_axis_1e-16_ohm_m2": 42.0}, "structure": {"cell": {"a": 4.193, "c": 10.96}, "sites": [["Pr", "2a", 0, 0, 0], ["Mn", "4d", 0, 0.5, 0.25], ["Ge", "4e", 0, 0, 0.3812]], "relaxed_in": "r²SCAN", "starting_structure": "a calculated one from the Materials Project"}, "ground_state": {"method": "r²SCAN", "program": "our DFT code", "energy_above_hull_meV_per_atom": 0, "magnetic_order_without_4f_moments": "antiferromagnetic"}, "notes_on_the_results": {"notes": ["The plasma frequency is 1.57 eV in the ab plane and 1.84 along c, with a root mean square of 1.67. On their own k-mesh, these sums have 0.52 states per eV and atom at the Fermi level.", "The resistivity times λ is 42.0 × 10⁻¹⁶ Ω m² in the ab plane and 37.6 along c, with a harmonic mean of 40.4.", "The remaining notes are on the crystal's structure and ground state.", "In its magnetic order, a distortion shifts atoms by up to 0.03 Å, which is averaged out in the structure that is given."]}, "run_times": {"this_property": ["Our DFT code, r²SCAN single point with band energies, 11 runs (20 atoms, 288 k-points, spin-polarised): from 54 s (bands at 40 k-points) to 2.5 min (bands at 320 k-points) on 16 vCPUs (AMD EPYC), summing to 20 min.", "BoltzTraP2, band interpolation and Boltzmann transport, 5 runs (20 atoms, 22 bands): from 3 s (40 irreducible k-points) to 17 s (952 irreducible k-points) on 4 vCPUs (AMD EPYC), summing to 39 s.", "Together these used 5.5 vCPU-hours."]}}